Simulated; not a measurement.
{"fragment": "Al(CH3)2Cl", "formula": "AlC2H6Cl", "covered_by": "CH3*, 10 in the cell, or 8.6 a nm²", "face": "Al₃Sc(111)", "about": "Part of a network of reactions for the thermal atomic layer deposition of Al3Sc on itself. The slab was cut from the crystal at rev-vdW-DF2's lattice (a = 4.094 Å), and is 7.3 Å thick, with its lowest 50% of atoms held and Al and Sc outermost. In rev-vdW-DF2 it had the lowest surface energy of 9 endings of 5 low-index faces that aren't polar, each in its smallest cell, at chemical potentials midway between those of the film's equilibria with its two neighbouring solids. In rev-vdW-DF2's tests of this slab with Cl, CO and an adatom, a finer k-mesh than the energies' moved an energy of adsorption by up to 0.03 eV (2.3%), a wider cell (where the site was the same) by 0.04 eV (2.8%), and more held layers by 0.11 eV (7.6%), where the percentages are of those energies' mean size.", "method": "Plane-wave PAW DFT in our DFT code. rev-vdW-DF2 made the structures and vibrations, from starts that learned potentials proposed, and r²SCAN+rVV10, optB88-vdW and RPBE are single points on those structures. optB88-vdW is close kin to rev-vdW-DF2, so their agreement shows little. RPBE has no dispersion, so it binds large fragments too weakly, to the slab and to each other. A star marks what is adsorbed. Energies are electronic, with no zero-point energy unless they say so. PET-MAD ran with D3 dispersion. The slab is Al48Sc16, with its lowest 32 atoms held, in a cell of 1.16 nm² by 27.5 Å, with a dipole correction. Its k-mesh is 2×2 shifted for structures and 3×3 shifted for energies, which are extrapolated from a Gaussian smearing of 0.2 eV. Each energy had a search for lower electronic states. rev-vdW-DF2's also tested for a magnet, and the other methods have spin only where it found one. In a bond or a structure the slab's atoms are marked (s) and the layer's (l), and z is from the slab's highest atom under the layer alone. Atoms count as bonded within 1.22 times the sum of their covalent radii plus 0.1 Å, and hollows of different stacking aren't told apart. Wavenumbers are with the slab held still, so by the reduced mass the stretch of a bond to one of its atoms is too low, by up to about half where that atom is much the lighter. The layer is held still too, so the stretch of a heavy atom's bond to one of its light atoms can be several times too low. The layer's copies are spectators, and whatever the equation names is added to them. Every structure has that same count, which stay whole on the slab but are arranged anew, and its energy is taken against the layer alone, as its own search arranged it, which needn't be the lowest way. What is added can squeeze the spectators into the rest of a small cell, which can cost more than on a wide face at this coverage. Only a metal atom that is added, bare or in a complex, may bond to spectators, and not if one of its ligands is their like. Any other bond to one counts as another species, and so as another step. Whether such a layer would form, or last at a process's temperature, isn't tested here.", "the_layer_alone_in_rev-vdW-DF2": {"copies_by_their_bonds": {"C to 1 Al and 1 Sc": 10}}, "known_errors": ["Against 9 binding energies of H, O and small molecules on Ru, Rh and Ir, derived from measurements, the mean absolute error was 0.33 eV (29% of the mean size) in rev-vdW-DF2, 0.49 (43%) in r²SCAN+rVV10, 0.33 (29%) in optB88-vdW and 0.29 (25%) in RPBE. In rev-vdW-DF2, all of them were too strong. RPBE's error is mostly that of NH₃ and two alkanes, which it binds too weakly or not at all. In rev-vdW-DF2, 7 differences between them of over 0.2 eV (0.61 on average) were 25% off, and 100% had the right sign. So rev-vdW-DF2 missed our pass mark (0.2 eV and 25%, with differences under 50% off and 85% right in sign). Trends between faces are barely tested. No measured case had a halogen, a precursor or a large ligand, or was on Mo or a compound.", "In all 26 whole reactions that were checked against tabulated enthalpies (of metal halides, carbonyls and RuO₄), all four methods put the way from the gaseous precursor to the film too far uphill, by a mean 1.6 to 1.9 eV a molecule (47% to 57% of the mean size). Their spread doesn't show this error, and how it's shared among the steps is unknown.", "That check is of clean faces. Among spectators only two values were checked, water's binding among O on Ru and CO's barrier to burning among O on Rh (with 0.44 of a layer, against the measured 0.5), and the mean absolute error was 0.18 eV (20% of the mean size) in rev-vdW-DF2, 0.33 (37%) in r²SCAN+rVV10, 0.18 (21%) in optB88-vdW and 0.27 (30%) in RPBE. These are too few for a pass.", "A lower arrangement may exist. A fragment that is no step's reactant has seldom had such a start.", "Of 161 random states and tops on covered faces, a search twice as long from another seed found one lower by over 0.1 eV for 29 (18%), by 1.12 eV at most, and only a higher one for 25. It found one for 1 of the 2 that had none.", "In 14 random cases with no spin in the narrower cells, VASP's r²SCAN+rVV10 gave the saddles' heights over their two ends within 0.008 eV of this program's on average (1.0% of their mean size), and 0.04 eV at worst."], "search": "The learned potential PET-MAD relaxed 56 starts, and then 48 changes to the lowest. The starts brought the free molecule down onto the layer or into a hole in it, or took its poses from the clean face, so a lower form may lie behind a barrier. Some were set aside, as it bonded to a spectator (13 starts). Another learned potential relaxed the lowest again. DFT relaxed 5 of the proposed structures.", "reaction": "Al(CH3)2Cl(g) → Al(CH3)2Cl*", "its_energy_eV": {"covered": {"rev-vdW-DF2": -0.64, "r²SCAN+rVV10": -0.69, "optB88-vdW": -0.81, "RPBE": 0.2, "range": "1.01 eV, 173% of their mean size (0.17 eV without RPBE)", "signs": "differ, but only by RPBE's"}, "clean": {"rev-vdW-DF2": -1.43, "r²SCAN+rVV10": -1.5, "optB88-vdW": -1.48, "RPBE": -0.59}}, "rise_from_the_clean_face_eV": {"rev-vdW-DF2": 0.79, "r²SCAN+rVV10": 0.81, "optB88-vdW": 0.67, "RPBE": 0.79, "range": "0.14 eV, 18% of their mean size (0.14 eV without RPBE)", "signs": "agree"}, "in_rev-vdW-DF2": {"bonded": "it lies clear of the slab", "bonded_on_the_clean_face": "Al to 2 Al and 1 Sc; Cl to 1 Sc", "bonds_to_the_slab_Å": "none, and the nearest contact is 4.01 Å", "own_bonds_Å": {"Al1–C2": 1.96, "Al1–C6": 1.96, "Al1–Cl10": 2.17}, "bader_charge_e": -0.03, "bader_charges_e": {"Al1": 2.27, "C2": -0.72, "C6": -0.72, "Cl10": -0.83}, "work_function_eV": {"the_layer_alone": 3.47, "with_it": 3.8}, "wavenumbers_cm-1": "34 45 51 70 101 118 126 148 161 174 180 403 570 584 621 671 695 717 1181 1189 1395 1398 1402 1406 2922 2924 2985 2995 3004 3009", "to_the_nearest_spectators_Å": ["H5–H(l) 2.46", "H5–H(l) 2.61", "Al1–C(l) 2.62"], "structure_Å": "Al1 0.00 0.00 4.25; C2 -1.13 1.59 4.42; H3 -0.90 2.10 5.37; H4 -2.21 1.36 4.43; H5 -0.95 2.32 3.62; C6 -0.31 -1.74 5.08; H7 -0.11 -1.69 6.17; H8 0.35 -2.52 4.67; H9 -1.35 -2.09 4.96; Cl10 2.09 0.51 3.94; H(l) -2.66 3.55 2.35; H(l) -0.55 4.45 2.17; C(l) -0.61 -0.73 1.81"}, "notes": ["Al(CH3)2Cl* is bound differently on the clean face (Al to 2 Al and 1 Sc; Cl to 1 Sc), so the two faces' values are of unlike states."], "doubts": ["Some of these results are doubtful; see the notes after them."], "notes_on_the_results": {"doubts": ["In rev-vdW-DF2 2 of 5 starts of Al(CH3)2Cl* on the clean face didn't stay as they were. The lowest of those became Al(CH3)2* + Cl*, 0.12 eV below the given state, which may be short-lived."]}, "run_times": ["a search for a fragment's layers with the learned potential PET-MAD (128 atoms): 4,426 s on 16 vCPUs (AMD EPYC).", "anneals by molecular dynamics, and relaxations with a learned potential, and not DFT (104 atoms): 67 s on one shared H100.", "relaxations with a learned potential, and not DFT, 2 runs (104 to 114 atoms): 1 s each on one shared H100.", "rev-vdW-DF2 relaxation of a slab in our DFT code, 9 runs (104 to 114 atoms): 49 to 266 s each on 16 vCPUs (AMD EPYC, Intel Xeon).", "rev-vdW-DF2 single point on a slab in our DFT code, with a search for lower electronic states, 4 runs (104 to 114 atoms): 24 to 426 s each on 16 vCPUs (AMD EPYC, Intel Xeon).", "a search for a fragment's poses with the learned potential PET-MAD (74 atoms): 777 s on 16 vCPUs (AMD EPYC).", "a search for a fragment's poses among spectators with the learned potential PET-MAD (114 atoms): 623 s on 16 vCPUs (AMD EPYC).", "r²SCAN+rVV10 single point on a slab in our DFT code, with a search for lower electronic states, 2 runs (104 to 114 atoms): 96 to 129 s each on 16 vCPUs (AMD EPYC, Intel Xeon).", "optB88-vdW single point on a slab in our DFT code, with a search for lower electronic states, 2 runs (104 to 114 atoms): 83 to 139 s each on 16 vCPUs (Intel Xeon).", "RPBE single point on a slab in our DFT code, with a search for lower electronic states, 2 runs (104 to 114 atoms): 26 to 27 s each on 16 vCPUs (AMD EPYC).", "rev-vdW-DF2 force constants of an adsorbate by finite differences in our DFT code, 2 runs (114 atoms): 420 to 831 s each on 16 vCPUs (Intel Xeon)."]}